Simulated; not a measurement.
{"formula": "ZrNi5Si", "space_group": "P4/mmm", "property": "band gap", "method": {"name": "HSE06, without phonons or spin–orbit coupling", "program": "dft", "known_error": "In our tests HSE06 closed several narrow gaps, of up to 0.3 eV, and an optical one of 0.75 eV. A zero can also be false where the real crystal has a lower symmetry."}, "structure": {"cell": {"a": 3.714, "c": 6.37}, "sites": [["Zr", "1a", 0, 0, 0], ["Ni", "1c", 0.5, 0.5, 0], ["Ni", "4i", 0, 0.5, 0.2925], ["Si", "1d", 0.5, 0.5, 0.5]], "relaxed_in": "r²SCAN", "starting_structure": "a guess, made by putting other elements into a known structure and scaling its cell"}, "values": {"band_gap_eV": 0.0}, "ground_state": {"method": "r²SCAN", "program": "dft", "energy_above_hull_meV_per_atom": 112, "band_gap_eV": 0.0, "magnetic_order": "none"}, "run_times": {"this_property": ["HSE06 single point with band energies (7 atoms, 216 k-points, bands at 5 k-points): 14 s on 16 vCPUs (AMD EPYC)."]}}